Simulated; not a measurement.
{"formula": "HoH3", "space_group": "P-3c1", "property": "Seebeck coefficient against doping and temperature", "of": {"carriers": "electrons"}, "method": {"name": "Boltzmann equation at a constant relaxation time, on HSE06's bands without spin–orbit coupling, as our own script fitted them to its levels and r²SCAN's", "program": "Our DFT code and BoltzTraP2 26.3.1", "known_error": "In our tests on five undoped semimetals at 300 K, it had the wrong sign in two, and missed the measured coefficients by 8 to 79 μV/K, while it gave another, Fe₂VAl, a false gap of about 1 eV. In later tests with our DFT code on ScAs and WSi₂, whose bands overlap by over 1 eV, it had the right signs, and missed their small coefficients by up to 7 μV/K. In our tests on 16 doped crystals with gaps under 1 eV in r²SCAN, it missed 66 measured coefficients by 20 μV/K in the median, and nine in ten by under 70. Those tests were with spin–orbit coupling."}, "notes": ["BoltzTraP2 interpolated the bands from 76 k-points that symmetry leaves distinct, and misses further points near the edges by about 1 meV.", "The undoped values hang on the gap, and the coefficient above all on the assumption that electrons and holes have the same relaxation time.", "Each mass is that of one parabolic band with as many electrons and the same conductivity or Seebeck coefficient. Those are of the electrons alone, and count the undoped crystal's own among them.", "The values without an axis are for grains of all orientations side by side.", "While one sign of carrier conducts, the coefficient depends on how the relaxation time changes with energy, and not on its length. The second set of values has scattering in proportion to the density of states, which in doped crystals missed measurements by more, nearly always falling short, and sometimes had the wrong sign.", "The highest power factor is sought among the dopings of 10¹⁷ to 10²¹ per cm³ that give the coefficient the carriers' own sign, and leave the Fermi level within 0.5 eV of the gap.", "Doping only moves the Fermi level in the static crystal's bands, which is crude at 10²¹ per cm³. Phonon drag and polarons are left out, and whether the crystal can be so doped or so heated isn't calculated.", "The remaining notes are on the crystal's structure and ground state.", "Ho is calculated as trivalent, with its 4f electrons held in the core, so their moment and levels are left out. Its PAW file is pslibrary's, regenerated with an added f projector that was set by agreement with VASP."], "caution": "Some of these results are doubtful; see the notes after them.", "structure": {"cell": {"a": 6.264, "c": 6.54}, "sites": [["Ho", "6f", 0.3373, 0, 0.25], ["H", "2a", 0, 0, 0.25], ["H", "4d", "1/3", "2/3", 0.1877], ["H", "12g", 0.0317, 0.3526, 0.9092]], "relaxed_in": "r²SCAN", "starting_structure": "a measured one, of the deuterated compound, from the Crystallography Open Database"}, "values": {"net_doping_per_cm3": [1e+18, 1e+19, 1e+20, 1e+21], "seebeck_coefficient_microvolt_per_K": {"300 K": [-343, -189, -56, null], "600 K": [-28, -220, -105, null], "900 K": [8, -106, -141, null]}, "seebeck_coefficient_with_scattering_by_density_of_states_microvolt_per_K": {"300 K": [-287, -148, -37, null], "600 K": [26, -163, -73, null], "900 K": [46, -45, -100, null]}, "seebeck_coefficient_by_axis_microvolt_per_K": {"a": {"300 K": [-345, -189, -56, null], "600 K": [-42, -223, -105, null], "900 K": [-4, -116, -141, null]}, "c": {"300 K": [-337, -188, -56, null], "600 K": [0, -212, -105, null], "900 K": [31, -86, -140, null]}}, "conductivity_over_relaxation_time_1e18_per_ohm_m_s": {"300 K": [0.073, 0.69, 6.6, null], "600 K": [0.39, 0.76, 6.6, null], "900 K": [1.2, 1.4, 6.5, null]}, "conductivity_over_relaxation_time_by_axis_1e18_per_ohm_m_s": {"a": {"300 K": [0.075, 0.71, 6.9, null], "600 K": [0.39, 0.79, 6.8, null], "900 K": [1.2, 1.4, 6.8, null]}, "c": {"300 K": [0.068, 0.64, 6.1, null], "600 K": [0.39, 0.71, 6.1, null], "900 K": [1.2, 1.3, 6.0, null]}}, "undoped_seebeck_coefficient_microvolt_per_K": {"300 K": 39, "600 K": 27, "900 K": 22}, "undoped_seebeck_coefficient_with_scattering_by_density_of_states_microvolt_per_K": {"300 K": 100, "600 K": 69, "900 K": 56}, "undoped_seebeck_coefficient_by_axis_microvolt_per_K": {"a": {"300 K": 19, "600 K": 13, "900 K": 11}, "c": {"300 K": 77, "600 K": 54, "900 K": 45}}, "undoped_conductivity_over_relaxation_time_1e18_per_ohm_m_s": {"300 K": 0.025, "600 K": 0.39, "900 K": 1.2}, "undoped_conductivity_over_relaxation_time_by_axis_1e18_per_ohm_m_s": {"a": {"300 K": 0.025, "600 K": 0.39, "900 K": 1.2}, "c": {"300 K": 0.026, "600 K": 0.4, "900 K": 1.2}}, "undoped_carriers_of_each_sign_per_cm3": {"300 K": 1.6e+17, "600 K": 2.6e+18, "900 K": 8.3e+18}, "fermi_level_above_the_conduction_band_bottom_eV": {"300 K": [-0.05, 0.02, 0.19, null], "600 K": [-0.09, -0.02, 0.18, null], "900 K": [-0.1, -0.06, 0.16, null]}, "conductivity_mass_in_electron_masses": {"300 K": [0.41, 0.41, 0.42, null], "600 K": [0.42, 0.42, 0.43, null], "900 K": [0.42, 0.42, 0.43, null]}, "seebeck_mass_in_electron_masses": {"300 K": [0.4, 0.41, 0.41, null], "600 K": [0.41, 0.41, 0.41, null], "900 K": [0.41, 0.41, 0.41, null]}, "highest_power_factor_over_relaxation_time_1e10_W_per_m_K2_s": {"300 K": 2.7, "600 K": 7.4, "900 K": 13}, "doping_at_that_power_factor_per_cm3": {"300 K": 2e+19, "600 K": 7e+19, "900 K": 1e+20}, "seebeck_coefficient_at_that_power_factor_microvolt_per_K": {"300 K": -130, "600 K": -126, "900 K": -120}, "gap_of_these_bands_eV": 0.18}, "ground_state": {"method": "r²SCAN", "program": "our DFT code", "energy_above_hull_meV_per_atom": 0, "magnetic_order_without_4f_moments": "none"}, "notes_on_the_results": {"notes": ["The bands are r²SCAN's, corrected by a fit to HSE06's own levels at 60 k-points. Near the edges the fit misses a point that is left out of it by about 6 meV, on average.", "The bands have a gap of 0.18 eV, against a gap of 0.01 eV in r²SCAN. The 4f electrons of Ho are held in the core. That leaves out their moments, which would scatter the carriers, and their levels, which may lie in the gap and trap them.", "Within 0.3 eV of their bottom, the conduction bands have minima at Γ (one valley).", "These bands leave out spin–orbit coupling, which our DFT code can't give with the PAW files that we made to hold 4f in the core. It would change the coefficient wherever it splits or moves a band's edge. In VASP's r²SCAN, the bands have a gap of 0.02 eV with it, and a gap or overlap of under 0.05 eV without.", "If the real crystal has a gap, even HSE06 may leave it too narrow or closed, since the structure was relaxed without one, which can move the bonds that set it.", "The undoped crystal's own electrons and holes change the coefficient by 10 μV/K or more up to 10¹⁸ per cm³ at 300 K, up to 10¹⁹ at 600 K and up to 10¹⁹ at 900 K, and the second set's often at heavier doping and lower temperature too. Those values, of which some even have their sign reversed, hang on the gap, and on giving electrons and holes the same relaxation time.", "A null Seebeck coefficient at one doping is where the Fermi level would lie over 0.5 eV beyond the gap, which wasn't calculated.", "The remaining notes are on the crystal's structure and ground state.", "The ground state's bands, in r²SCAN, touch or overlap only slightly, and that functional can close a real gap."]}, "run_times": {"this_property": ["Our DFT code, r²SCAN single point with band energies, 4 runs (24 atoms, 336 k-points): from 6 s (bands at 12 k-points) to 12 s (bands at 46 k-points) on 16 vCPUs (Intel Xeon), summing to 33 s.", "Gaussian-process model of a hybrid's correction to the bands, 3 runs: 1 s each on 4 vCPUs (AMD EPYC), summing to 3 s.", "Our DFT code, HSE06 single point with band energies, 2 runs (24 atoms, 48 k-points, light settings): 5.8 min (bands at 28 k-points) and 7.5 min (bands at 20 k-points) on 16 vCPUs.", "BoltzTraP2, band interpolation and Boltzmann transport (24 atoms, 3 bands, 76 irreducible k-points): 3 s on 4 vCPUs (AMD EPYC).", "BoltzTraP2, band interpolation and search for valleys (24 atoms, 3 bands, 76 irreducible k-points): 2 s on 4 vCPUs (AMD EPYC).", "Together these used 3.7 vCPU-hours."]}}